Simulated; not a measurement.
{"formula": "NbMoPd4", "space_group": "Pmmm", "property": "relaxed structure and formation energy", "method": {"name": "r²SCAN", "program": "dft", "known_error": "On alloys and other crystals with few anions or none in our tests, it missed measured formation enthalpies by 0.05 eV per atom and volumes by 1.5% on average. Its competing phases and elements may have used any of our builds. Put on one zero, their energies agreed within 0.13 meV per atom in nine of ten, but about one magnetic run in fifty ended in another state."}, "notes": ["A learned potential took the relaxation's first steps, and DFT finished it. No distortion of lower symmetry was looked for, except any that an order of spins or orbitals brings, so the crystal may be unstable against one.", "The hull is built from a list of measured and predicted phases of these elements, in the same method. Most of those were relaxed by a learned potential and then loosely by DFT, which in a few left the potential's cell as it was.", "In our tests the cohesive energies of 22 transition metals missed by 0.4 eV per atom on average, and a compound carries its elements' errors in proportion.", "The states at the Fermi level are averaged over about 0.1 eV.", "A label such as Pd1 counts that element's sites, in the structure's order.", "The formation energy is relative to bcc Nb, bcc Mo and fcc Pd (ferromagnetic in r²SCAN, unlike the real metal; the moments lower that metal by about 10 meV per Pd atom).", "Our list of phases has no other structure of this formula, so none was compared."], "structure": {"cell": {"a": 2.778, "b": 3.943, "c": 8.312}, "sites": [["Nb", "1a", 0, 0, 0], ["Mo", "1h", 0.5, 0.5, 0.5], ["Pd", "2q", 0, 0, 0.337], ["Pd", "2t", 0.5, 0.5, 0.1688]], "relaxed_in": "r²SCAN", "before_relaxation": {"source": "a calculated one from the Open Quantum Materials Database", "space_group": "Pmmm", "cell": {"a": 2.803, "b": 3.946, "c": 8.363}, "sites": [["Nb", "1a", 0, 0, 0], ["Mo", "1h", 0.5, 0.5, 0.5], ["Pd", "2q", 0, 0, 0.3374], ["Pd", "2t", 0.5, 0.5, 0.1684]]}}, "values": {"formation_energy_eV_per_atom": -0.258, "energy_above_hull_meV_per_atom": 68, "cohesive_energy_eV_per_atom": 5.0, "band_gap_eV": 0.0, "states_at_fermi_level_per_eV_per_atom": 0.63, "unenhanced_sommerfeld_coefficient_mJ_per_K2_per_mol_of_atoms": 1.48, "density_g_per_cm3": 11.21, "volume_Å3_per_atom": 15.18, "magnetic_order": "none", "dimensions_of_bonding": 3, "is_polar": false, "nearest_neighbours_Å": {"Pd–Pd": 2.71, "Mo–Pd": 2.75, "Nb–Nb": 2.78}, "neighbours": {"Nb": "2 Nb at 2.78 Å and 10 Pd (8 at 2.79 and 2 at 2.80 Å) [cuboctahedron]", "Mo": "10 Pd (2 at 2.75 and 8 at 2.77 Å) and 2 Mo at 2.78 Å [cuboctahedron]", "Pd1": "7 Pd (1 at 2.71, 2 at 2.78 and 4 at 2.79 Å), 4 Mo at 2.77 Å and 1 Nb at 2.80 Å [cuboctahedron]", "Pd2": "1 Mo at 2.75 Å, 7 Pd (2 at 2.78, 4 at 2.79 and 1 at 2.81 Å) and 4 Nb at 2.79 Å [cuboctahedron]"}, "lowest_mixture_of_other_formulas": [{"formula": "NbPd5", "space_group": "Cmmm", "share_of_atoms": 0.5, "formation_energy_eV_per_atom": -0.357, "structure_is_from": "Alexandria"}, {"formula": "NbPd3", "space_group": "Pmmn", "share_of_atoms": 0.333, "formation_energy_eV_per_atom": -0.442, "structure_is_from": "the Materials Project"}, {"formula": "Mo", "share_of_atoms": 0.167}], "energy_above_that_mixture_meV_per_atom": 68}, "notes_on_the_results": {"notes": ["No lower state came from starting with parallel or opposed spins."]}, "run_times": {"relaxation_and_ground_state": ["The learned potential PET-MAD, first guess at the structure, which DFT may not use (6 atoms): 9 s on 4 vCPUs (Intel Xeon).", "r²SCAN single point, 13 runs: from 10 s (6 atoms, 324 k-points, light settings) to 58 s (12 atoms, 189 k-points, spin-polarised, light settings) on 4 vCPUs (Intel Xeon), summing to 5.9 min.", "r²SCAN relaxation (6 atoms, 420 k-points, 5 steps): 23 s on 4 vCPUs (Intel Xeon).", "r²SCAN single point with band energies (6 atoms, 480 k-points, bands at 408 k-points): 9 s on 16 vCPUs (Intel Xeon).", "Together these used 28 vCPU-minutes."]}}